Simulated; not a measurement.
{"step": "HCN* → CH* + N*", "face": "β-Mo₂N(001)", "about": "Part of a network of reactions for the thermal atomic layer deposition of Mo2N on itself. The slab was cut from the crystal at rev-vdW-DF2's lattice (a = 4.244, c = 7.987 Å), and is 10.3 Å thick, with its lowest 67% of atoms held and Mo and N outermost. In rev-vdW-DF2 it had the lowest surface energy of 12 endings with the film's own formula, of 8 low-index faces that aren't polar, each in its smallest cell. In rev-vdW-DF2's tests of this slab with Cl, CO and an adatom, a finer k-mesh than the energies' moved an energy of adsorption by up to 0.03 eV (1.3%), a wider cell (where the site was the same) by 0.01 eV (0.4%), and more held layers by 0.01 eV (0.6%), where the percentages are of those energies' mean size. In rev-vdW-DF2 3.5% of the bulk crystal's phonon modes are imaginary, down to 125i cm⁻¹, so it may distort, though this slab didn't. By that functional's static energies this ending would take up more N wherever the film is stable, so a lone fragment here binds to a face that would probably be partly covered. Vibrations are taken on a rigid slab, so by the reduced mass the stretch of a bond to one of its N, other than H's, can be a quarter or more too low. The film is taken to be this form of the crystal, though it may grow in another, or be amorphous.", "method": "Plane-wave PAW DFT in our DFT code. rev-vdW-DF2 made the structures and vibrations, from starts that learned potentials proposed, and r²SCAN+rVV10, optB88-vdW and RPBE are single points on those structures. optB88-vdW is close kin to rev-vdW-DF2, so their agreement shows little, and RPBE has no dispersion, so it binds large fragments too weakly. A star marks what is adsorbed. Each fragment is alone in its cell on a clean face, where a film that grows is crowded and rough. Energies are electronic, with no zero-point energy unless they say so. The slab is Mo72N36, with its lowest 72 atoms held, in a cell of 1.08 nm² by 25 Å, with a dipole correction. Its k-mesh is 2×2 shifted for structures and 3×3 shifted for energies, which are extrapolated from a Gaussian smearing of 0.2 eV. Each energy had a search for lower electronic states. rev-vdW-DF2's also tested for a magnet, and the other methods have spin only where it found one. Wavenumbers are with the slab held still, so by the reduced mass the stretch of a bond to one of its atoms is too low, by up to about half where that atom is much the lighter. Reactants and products are each at their lowest found, and apart, from runs that aren't among those timed here. Free molecules and solids were relaxed in rev-vdW-DF2 too, in cells and meshes of their own, and each method has one cutoff for them and the slab. Atoms count as bonded within 1.22 times the sum of their covalent radii plus 0.1 Å, and hollows of different stacking aren't told apart.", "search": "The learned potential PET-MAD began 18 scans and 40 guesses with the bonds half made, and refined the lowest, which it also tried at 24 other places. Another learned potential climbed from 32 copies of the lowest tops. DFT tried 4 of the lowest paths, and a lower one may exist. Moves between sites and conformers are taken to be faster than the step. One calculator jumped between all these structures, which is the likely cause of any warning on its trajectory's energy.", "known_errors": ["Against 15 barriers of small molecules on Ru, Rh, Ir and NiAl, derived from measurements (three are those of functionals that match molecular beams, one of them RPBE), the mean absolute error was 0.41 eV (46% of the mean size) in rev-vdW-DF2, 0.50 (55%) in r²SCAN+rVV10, 0.35 (39%) in optB88-vdW and 0.16 (18%) in RPBE. On average rev-vdW-DF2 put the 7 from the gas 0.56 eV (77%) too low, the 5 splittings on the surface 0.29 eV (31%) too low and the 3 recombinations 0.28 eV (22%) too high. In rev-vdW-DF2, 29 differences between them of over 0.2 eV (0.87 on average) were 58% off, and 86% had the right sign. So rev-vdW-DF2 missed our pass mark (0.2 eV and 25%, with differences under 50% off and 85% right in sign). RPBE met it. Trends between faces are barely tested. No measured case had a halogen, a precursor or a large ligand, or was on Mo or a silicide.", "A random 162 steps were searched again on PET-MAD alone, about three times as hard and from another seed. In rev-vdW-DF2 its top was over 0.1 eV lower (about 14% of a typical barrier) in 24, and that much higher in 11. Only 10 of the lower ones were converged saddles that lead to the products, and those were at most 0.5 eV lower.", "As a test of the program alone, VASP made r²SCAN+rVV10 single points on the same structures for 1099 steps of smaller fragments without spin. Its barriers differed from our DFT code's by a mean 0.004 eV (0.6% of their mean size), and by at most 0.03."], "outcome": "The top is a saddle that was converged on DFT's forces, with a negative curvature along its mode. DFT relaxations from its two sides gave the structures before and after it. Those could stop at 0.05 eV/Å, so either may be a shelf and no true minimum.", "top_above_the_reactants_eV": {"rev-vdW-DF2": 1.76, "r²SCAN+rVV10": 1.78, "optB88-vdW": 1.72, "RPBE": 1.53, "range": "0.25 eV, 15% of their mean size (0.06 eV without RPBE)"}, "top_above_the_free_molecule_eV": {"rev-vdW-DF2": -0.63, "r²SCAN+rVV10": -0.78, "optB88-vdW": -0.58, "RPBE": 0.02, "range": "0.80 eV, 159% of their mean size (0.20 eV without RPBE)", "signs": "too near zero to tell"}, "reaction_energy_eV": {"rev-vdW-DF2": -0.95, "r²SCAN+rVV10": -0.91, "optB88-vdW": -0.92, "RPBE": -0.91, "range": "0.04 eV, 4% of their mean size (0.04 eV without RPBE)", "signs": "agree"}, "rates": {"about": "By transition-state theory, at kT/h over the highest in free energy of the top and the two sides, with no tunnelling, diffusion or count of equivalent paths. Where two fragments meet, a constant is per site, and is to be multiplied by both coverages. The adsorbate's atoms vibrate harmonically on a rigid slab, with imaginary modes and those under 50 cm⁻¹ raised to that, which understates the entropy of what is loosely bound.", "°C": [200, 300, 400], "forward": {"rev-vdW-DF2_zero_point_change_to_the_top_eV": -0.05, "rev-vdW-DF2_prefactor_over_the_top_at_300_°C_per_s": "1.2e+13", "log10_rate_constant_per_s": {"rev-vdW-DF2": [-5.2, -2.0, 0.3], "r²SCAN+rVV10": [-5.4, -2.1, 0.2], "optB88-vdW": [-4.8, -1.6, 0.6], "RPBE": [-2.8, 0.0, 2.0], "range": [2.6, 2.1, 1.8], "range_without_RPBE": [0.6, 0.5, 0.4]}}, "backward": {"rev-vdW-DF2_zero_point_change_to_the_top_eV": 0.0, "rev-vdW-DF2_prefactor_over_the_top_at_300_°C_per_s": "1.1e+13", "log10_rate_constant_per_s": {"rev-vdW-DF2": [-15.9, -10.8, -7.3], "r²SCAN+rVV10": [-15.6, -10.6, -7.1], "optB88-vdW": [-15.1, -10.2, -6.7], "RPBE": [-13.1, -8.5, -5.3], "range": [2.8, 2.3, 2.0], "range_without_RPBE": [0.8, 0.6, 0.6]}}, "from_the_gas": {"about": "Of an ideal gas that is trapped at every collision, and then either leaves or takes this step, on 15 sites a nm².", "collisions_per_site_and_s_at_10_Pa": [16000.0, 14000.0, 13000.0], "log10_chance_per_collision": {"rev-vdW-DF2": [0.0, 0.0, 0.0], "r²SCAN+rVV10": [0.0, 0.0, 0.0], "optB88-vdW": [0.0, 0.0, -0.1], "RPBE": [-3.7, -3.7, -3.6], "range": [3.7, 3.7, 3.6], "range_without_RPBE": [0.0, 0.0, 0.1]}}}, "in_rev-vdW-DF2": {"apart": {"HCN*": "C to 2 Mo; N to 2 Mo", "CH*": "C to 4 Mo", "N*": "N to 4 Mo"}, "along_the_path": {"before": {"eV_against_the_top_on_the_structures_mesh": -1.73, "parting_C1–N3_Å": 1.36, "bonded": "C to 2 Mo; N to 2 Mo"}, "top": {"eV_against_the_top_on_the_structures_mesh": 0.0, "parting_C1–N3_Å": 1.73, "bonded": "C to 4 Mo; N to 1 Mo"}, "after": {"eV_against_the_top_on_the_structures_mesh": -2.66, "parting_C1–N3_Å": 3.87, "bonded": "C to 4 Mo; N to 4 Mo"}}, "at_the_top": {"bonds_to_the_slab_Å": {"C1–Mo(s)": [2.17, 2.3, 2.31, 2.48], "N3–Mo(s)": [1.76]}, "own_bonds_Å": {"C1–H2": 1.11, "C1–N3": 1.73}, "bader_charge_e": -1.29, "bader_charges_e": {"C1": -0.66, "H2": 0.08, "N3": -0.71}, "work_function_eV": {"clean": 4.15, "with_it": 4.4}, "d_band_centre_of_the_bonded_atoms_when_clean_eV": -0.3, "largest_move_of_a_slab_atom_Å": 0.45, "wavenumbers_cm-1": "417i 204 246 299 496 532 796 932 2903", "structure_Å": "C1 0.00 0.00 0.98; H2 0.38 0.38 1.95; N3 -1.08 -1.07 1.80; Mo(s) -1.41 -1.38 0.10; Mo(s) 1.50 1.50 -0.30; Mo(s) -1.29 1.47 -0.24; Mo(s) 1.44 -1.30 -0.24"}}, "notes": ["No barrier was sought between the gas and its adsorbed state."], "run_times": ["a search for a fragment's poses with the learned potential PET-MAD (111 atoms): 220 s on 16 vCPUs (AMD EPYC).", "a search for a step's saddles with the learned potential PET-MAD (111 atoms): 1,024 s on 16 vCPUs (AMD EPYC).", "rev-vdW-DF2 search for a saddle and its ends in our DFT code, with the learned potential PET-MAD choosing the steps, 2 runs (111 atoms): 577 to 1,127 s each on 16 vCPUs (AMD EPYC).", "rev-vdW-DF2 relaxation of a slab in our DFT code (108 atoms): 56 s on 16 vCPUs (AMD EPYC).", "rev-vdW-DF2 single point on a slab in our DFT code, with a search for lower electronic states, 3 runs (108 to 111 atoms): 35 to 1,046 s each on 16 vCPUs (AMD EPYC, Intel Xeon).", "r²SCAN+rVV10 single point on a slab in our DFT code, with a search for lower electronic states, 2 runs (108 to 111 atoms): 332 to 408 s each on 16 vCPUs (Intel Xeon).", "optB88-vdW single point on a slab in our DFT code, with a search for lower electronic states, 2 runs (108 to 111 atoms): 104 to 247 s each on 16 vCPUs (AMD EPYC, Intel Xeon).", "RPBE single point on a slab in our DFT code, with a search for lower electronic states, 2 runs (108 to 111 atoms): 79 to 180 s each on 16 vCPUs (Intel Xeon).", "searches for saddles and their ends with a learned potential, and not DFT (111 atoms): 11 s on one shared H100.", "rev-vdW-DF2 force constants of an adsorbate by finite differences in our DFT code (111 atoms): 340 s on 16 vCPUs (AMD EPYC)."]}